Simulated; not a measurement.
{"formula": "Nb3S5", "space_group": "P1", "property": "electric field gradients and quadrupole couplings", "method": {"name": "r²SCAN", "program": "dft", "known_error": "In our tests on 74 crystals, 83 quadrupole couplings of various elements lay typically 10% from the measured ones, and within 25% four times in five, though small ones can be far off."}, "notes": ["The gradients are for atoms at rest. Vzz is the tensor's principal value of largest size. A coupling is the size of eQVzz/h, for the isotope's tabulated quadrupole moment Q (Stone, IAEA, INDC(NDS)-0833, 2021). A site's number counts its element's sites in the structure's order."], "caution": "Some of these results are doubtful; see the notes after them.", "values": {"sites": {"Nb1": {"Vzz_1e21_V_per_m2": 1.08, "asymmetry": 0.36, "Vzz_axis": "at 54° to its shortest bond (to S)", "isotope": "93Nb", "quadrupole_coupling_size_MHz": 8.39, "highest_NQR_line_MHz": 1.38}, "Nb2": {"Vzz_1e21_V_per_m2": -6.21, "asymmetry": 0.2, "Vzz_axis": "at 79° to its shortest bond (to S)", "isotope": "93Nb", "quadrupole_coupling_size_MHz": 48.1, "highest_NQR_line_MHz": 7.99}, "Nb3": {"Vzz_1e21_V_per_m2": -5.36, "asymmetry": 0.56, "Vzz_axis": "at 21° to its shortest bond (to S)", "isotope": "93Nb", "quadrupole_coupling_size_MHz": 41.5, "highest_NQR_line_MHz": 6.74}, "Nb4": {"Vzz_1e21_V_per_m2": -6.95, "asymmetry": 0.36, "Vzz_axis": "at 78° to its shortest bond (to S)", "isotope": "93Nb", "quadrupole_coupling_size_MHz": 53.8, "highest_NQR_line_MHz": 8.87}, "Nb5": {"Vzz_1e21_V_per_m2": -4.35, "asymmetry": 0.1, "Vzz_axis": "at 15° to its shortest bond (to S)", "isotope": "93Nb", "quadrupole_coupling_size_MHz": 33.6, "highest_NQR_line_MHz": 5.6}, "Nb6": {"Vzz_1e21_V_per_m2": -3.17, "asymmetry": 0.69, "Vzz_axis": "at 61° to its shortest bond (to S)", "isotope": "93Nb", "quadrupole_coupling_size_MHz": 24.5, "highest_NQR_line_MHz": 3.93}, "Nb7": {"Vzz_1e21_V_per_m2": -7.22, "asymmetry": 0.51, "Vzz_axis": "at 41° to its shortest bond (to S)", "isotope": "93Nb", "quadrupole_coupling_size_MHz": 55.9, "highest_NQR_line_MHz": 9.11}, "Nb8": {"Vzz_1e21_V_per_m2": -0.44, "asymmetry": 0.47, "Vzz_axis": "at 39° to its shortest bond (to S)", "isotope": "93Nb", "quadrupole_coupling_size_MHz": 3.44, "highest_NQR_line_MHz": 0.563}, "Nb9": {"Vzz_1e21_V_per_m2": -6.14, "asymmetry": 0.19, "Vzz_axis": "at 75° to its shortest bond (to S)", "isotope": "93Nb", "quadrupole_coupling_size_MHz": 47.5, "highest_NQR_line_MHz": 7.89}, "Nb10": {"Vzz_1e21_V_per_m2": -8.23, "asymmetry": 0.58, "Vzz_axis": "at 13° to its shortest bond (to S)", "isotope": "93Nb", "quadrupole_coupling_size_MHz": 63.7, "highest_NQR_line_MHz": 10.3}, "Nb11": {"Vzz_1e21_V_per_m2": -7.01, "asymmetry": 0.5, "Vzz_axis": "at 45° to its shortest bond (to S)", "isotope": "93Nb", "quadrupole_coupling_size_MHz": 54.2, "highest_NQR_line_MHz": 8.85}, "Nb12": {"Vzz_1e21_V_per_m2": -5.64, "asymmetry": 0.19, "Vzz_axis": "at 47° to its shortest bond (to S)", "isotope": "93Nb", "quadrupole_coupling_size_MHz": 43.7, "highest_NQR_line_MHz": 7.26}, "S1": {"Vzz_1e21_V_per_m2": 2.81, "asymmetry": 0.21, "isotope": "33S", "quadrupole_coupling_size_MHz": 4.72, "highest_NQR_line_MHz": 2.38}, "S2": {"Vzz_1e21_V_per_m2": 1.08, "asymmetry": 0.26, "isotope": "33S", "quadrupole_coupling_size_MHz": 1.81, "highest_NQR_line_MHz": 0.913}, "S3": {"Vzz_1e21_V_per_m2": -3.35, "asymmetry": 0.1, "isotope": "33S", "quadrupole_coupling_size_MHz": 5.61, "highest_NQR_line_MHz": 2.81}, "S4": {"Vzz_1e21_V_per_m2": -3.84, "asymmetry": 0.26, "isotope": "33S", "quadrupole_coupling_size_MHz": 6.44, "highest_NQR_line_MHz": 3.26}, "S5": {"Vzz_1e21_V_per_m2": 3.04, "asymmetry": 0.11, "isotope": "33S", "quadrupole_coupling_size_MHz": 5.1, "highest_NQR_line_MHz": 2.56}, "S6": {"Vzz_1e21_V_per_m2": -3.69, "asymmetry": 0.64, "isotope": "33S", "quadrupole_coupling_size_MHz": 6.18, "highest_NQR_line_MHz": 3.3}, "S7": {"Vzz_1e21_V_per_m2": 2.77, "asymmetry": 0.29, "isotope": "33S", "quadrupole_coupling_size_MHz": 4.65, "highest_NQR_line_MHz": 2.36}, "S8": {"Vzz_1e21_V_per_m2": 1.35, "asymmetry": 0.61, "isotope": "33S", "quadrupole_coupling_size_MHz": 2.27, "highest_NQR_line_MHz": 1.21}, "S9": {"Vzz_1e21_V_per_m2": -4.05, "asymmetry": 0.38, "isotope": "33S", "quadrupole_coupling_size_MHz": 6.79, "highest_NQR_line_MHz": 3.48}, "S10": {"Vzz_1e21_V_per_m2": 1.42, "asymmetry": 1.0, "isotope": "33S", "quadrupole_coupling_size_MHz": 2.38, "highest_NQR_line_MHz": 1.37}, "S11": {"Vzz_1e21_V_per_m2": -3.06, "asymmetry": 0.11, "isotope": "33S", "quadrupole_coupling_size_MHz": 5.13, "highest_NQR_line_MHz": 2.57}, "S12": {"Vzz_1e21_V_per_m2": -3.78, "asymmetry": 0.18, "isotope": "33S", "quadrupole_coupling_size_MHz": 6.34, "highest_NQR_line_MHz": 3.19}, "S13": {"Vzz_1e21_V_per_m2": 3.03, "asymmetry": 0.35, "isotope": "33S", "quadrupole_coupling_size_MHz": 5.09, "highest_NQR_line_MHz": 2.6}, "S14": {"Vzz_1e21_V_per_m2": 1.12, "asymmetry": 0.62, "isotope": "33S", "quadrupole_coupling_size_MHz": 1.89, "highest_NQR_line_MHz": 1.0}, "S15": {"Vzz_1e21_V_per_m2": -3.41, "asymmetry": 0.2, "isotope": "33S", "quadrupole_coupling_size_MHz": 5.73, "highest_NQR_line_MHz": 2.88}, "S16": {"Vzz_1e21_V_per_m2": 0.97, "asymmetry": 0.21, "isotope": "33S", "quadrupole_coupling_size_MHz": 1.63, "highest_NQR_line_MHz": 0.82}, "S17": {"Vzz_1e21_V_per_m2": 3.43, "asymmetry": 0.56, "isotope": "33S", "quadrupole_coupling_size_MHz": 5.75, "highest_NQR_line_MHz": 3.02}, "S18": {"Vzz_1e21_V_per_m2": 1.16, "asymmetry": 0.83, "isotope": "33S", "quadrupole_coupling_size_MHz": 1.95, "highest_NQR_line_MHz": 1.08}, "S19": {"Vzz_1e21_V_per_m2": 3.2, "asymmetry": 0.19, "isotope": "33S", "quadrupole_coupling_size_MHz": 5.37, "highest_NQR_line_MHz": 2.7}, "S20": {"Vzz_1e21_V_per_m2": -3.88, "asymmetry": 0.47, "isotope": "33S", "quadrupole_coupling_size_MHz": 6.52, "highest_NQR_line_MHz": 3.38}}}, "structure": {"cell": {"a": 7.903, "b": 8.895, "c": 9.233, "alpha": 93.97, "beta": 94.82, "gamma": 113.5}, "sites": [["Nb", "1a", 0, 0, 0], ["Nb", "1a", 0.0322, 0.8972, 0.5028], ["Nb", "1a", 0.1424, 0.3089, 0.6033], ["Nb", "1a", 0.234, 0.7053, 0.7025], ["Nb", "1a", 0.3404, 0.1043, 0.8012], ["Nb", "1a", 0.4364, 0.5033, 0.895], ["Nb", "1a", 0.5451, 0.9084, 0.002], ["Nb", "1a", 0.5922, 0.3946, 0.5972], ["Nb", "1a", 0.6395, 0.3035, 0.1061], ["Nb", "1a", 0.7407, 0.7069, 0.2005], ["Nb", "1a", 0.84, 0.1035, 0.2998], ["Nb", "1a", 0.9358, 0.5041, 0.4033], ["S", "1a", 0.0061, 0.0543, 0.733], ["S", "1a", 0.0451, 0.9532, 0.2487], ["S", "1a", 0.1079, 0.4531, 0.8308], ["S", "1a", 0.1325, 0.3571, 0.3421], ["S", "1a", 0.2093, 0.8547, 0.9333], ["S", "1a", 0.2298, 0.7527, 0.443], ["S", "1a", 0.3051, 0.2537, 0.0304], ["S", "1a", 0.3254, 0.1427, 0.5353], ["S", "1a", 0.4135, 0.657, 0.1258], ["S", "1a", 0.431, 0.567, 0.6347], ["S", "1a", 0.5103, 0.0508, 0.2306], ["S", "1a", 0.5321, 0.9546, 0.7403], ["S", "1a", 0.6034, 0.453, 0.3316], ["S", "1a", 0.6414, 0.3543, 0.8482], ["S", "1a", 0.7054, 0.8526, 0.4263], ["S", "1a", 0.7324, 0.7477, 0.9322], ["S", "1a", 0.806, 0.2518, 0.5299], ["S", "1a", 0.8384, 0.1701, 0.0402], ["S", "1a", 0.8998, 0.6494, 0.6337], ["S", "1a", 0.934, 0.5557, 0.1444]], "relaxed_in": "r²SCAN", "starting_structure": "a calculated one from the Materials Project"}, "ground_state": {"method": "r²SCAN", "program": "dft", "energy_above_hull_meV_per_atom": 0, "magnetic_order": "none"}, "notes_on_the_results": {"notes": ["At Nb8, a coarser mesh of k-points changes the gradient by 16%.", "By Löwdin's projections, Nb10's d orbitals hold 4.16 electrons, and dxy + dx²−y² − (dxz + dyz)/2 − dz² is −0.08, with z along the axis of Vzz; Nb11's d orbitals hold 4.16 electrons, and dxy + dx²−y² − (dxz + dyz)/2 − dz² is −0.04, with z along the axis of Vzz; Nb7's d orbitals hold 4.16 electrons, and dxy + dx²−y² − (dxz + dyz)/2 − dz² is −0.06, with z along the axis of Vzz. These counts move charge from anions to cations, so they compare only between sites with like neighbours, and to about 0.03 electron. A positive imbalance makes Vzz more positive, but uneven p orbitals, which aren't counted, often outweigh it.", "At S1, S2, S3, S4, S5, S6, S7, S8, S9, S10, S11, S12, S13, S14, S15, S16, S17, S18, S19 and S20, a coarser mesh of k-points may change the gradient by up to a quarter, or by 0.04 × 10²¹ V/m² where it is small.", "Where the asymmetry is near 1, Vzz's sign and axis say little.", "The remaining notes are on the crystal's structure and ground state.", "The ground state's bands, in r²SCAN, touch or overlap only slightly, and that functional can close a real gap."]}, "run_times": {"this_property": ["r²SCAN single point with electric field gradients, 2 runs (32 atoms): 71 s (120 k-points) and 1.7 min (180 k-points) on 16 vCPUs (AMD EPYC).", "r²SCAN single point (32 atoms, 180 k-points): 1.9 min on 16 vCPUs (AMD EPYC).", "Together these used 78 vCPU-minutes."]}}